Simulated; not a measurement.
{"formula": "Rb3CoF6", "space_group": "C2/m", "property": "dielectric response", "method": {"name": "r²SCAN+U (U = 2.3 eV on Co) finite displacements for the vibrations and the Born charges, by forces and Berry phases, and HSE06 perturbation theory for the electronic permittivity, at 0 K, in its magnetic order", "program": "dft", "known_error": "In our tests of this method on magnetic insulators in which HSE06 gave a value, most of them with a U, the electronic permittivity was typically 5% from the measured one (12 crystals, whose mean errors reached 10%), and the static one typically 7% (15, many measured at room temperature, whose mean errors reached 21%)."}, "notes": ["Perturbation theory here doesn't take r²SCAN with spin, so the electronic permittivity is HSE06's, on the same structure.", "The indices and the reflectance, at normal incidence, hold well below the gap and above the vibrations, and the polarisability is by Clausius and Mossotti's relation. A single permittivity is a mean over directions, and the single index and the reflectance follow from the mean electronic permittivity. The principal indices are listed lowest first, and the birefringence is their spread.", "Tensors have x along a and y in the plane of a and b, and a Born tensor is that of the atom at its site's listed position, with a row for each direction of the field. An element's sites are numbered in the structure's order.", "The listed frequencies are harmonic, at Γ and transverse, with each degenerate set given once. Stability away from Γ wasn't calculated.", "The remaining notes are on the crystal's structure and ground state.", "In our tests on five chlorides and bromides, the gap in r²SCAN with a U was up to 1.5 eV too narrow. We have tested no fluoride, whose gap may be several eV too narrow.", "r²SCAN+U can choose the wrong magnetic order, or give one to a crystal that really has none.", "With a U, an order of the d orbitals can distort a crystal far more than it really does."], "values": {"static_permittivity": 6.98, "electronic_permittivity": 2.14, "ionic_permittivity": 4.84, "refractive_index": 1.46, "principal_refractive_indices": [1.457, 1.464, 1.465], "birefringence": 0.008, "reflectance_below_the_gap": 0.035, "electronic_polarisability_Å3_per_formula_unit": 12.0, "static_permittivity_tensor": [[7.47, 0, -0.07], [0, 8.14, 0], [-0.07, 0, 5.33]], "electronic_permittivity_tensor": [[2.14, 0, -0.01], [0, 2.15, 0], [-0.01, 0, 2.13]], "born_charges_e": [{"site": "Rb1", "mean": 1.32, "tensor": [[1.29, 0, -0.07], [0, 1.24, 0], [0.05, 0, 1.43]]}, {"site": "Rb2", "mean": 1.22, "tensor": [[1.21, 0, 0], [0, 1.25, 0], [-0.05, 0, 1.22]]}, {"site": "Co", "mean": 2.99, "tensor": [[3.04, 0, -0.08], [0, 3.06, 0], [-0.11, 0, 2.88]]}, {"site": "F1", "mean": -1.12, "tensor": [[-1.16, 0, -0.45], [0, -0.84, 0], [-0.43, 0, -1.36]]}, {"site": "F2", "mean": -1.13, "tensor": [[-1.11, 0.35, 0.26], [0.37, -1.28, -0.3], [0.25, -0.28, -1.0]]}], "infrared_active_frequencies_cm-1": [74, 82, 95, 107, 112, 140, 150, 178, 179, 266, 272, 280, 430, 463, 477], "permittivity_that_each_adds": [1.04, 0.83, 0.24, 0.64, 0.65, 0.54, 0.07, 0.02, 0.0, 0.06, 0.09, 0.07, 0.21, 0.19, 0.19], "other_optical_frequencies_cm-1": [30, 54, 73, 88, 90, 106, 168, 232, 235, 255, 372, 517], "highest_polar_longitudinal_frequency_cm-1": 541}, "structure": {"cell": {"a": 10.782, "b": 6.225, "c": 6.488, "beta": 123.04}, "sites": [["Rb", "2a", 0, 0, 0], ["Rb", "4i", 0.2416, 0, 0.7348], ["Co", "2d", 0, 0.5, 0.5], ["F", "4i", 0.2958, 0, 0.2163], ["F", "8j", 0.0475, 0.2803, 0.3483]], "relaxed_in": "r²SCAN+U (U = 2.3 eV on Co)", "starting_structure": "a calculated one from the Materials Cloud three-dimensional crystals database, as copied in the data set Massive Atomic Diversity"}, "ground_state": {"method": "r²SCAN+U", "program": "dft", "energy_above_hull_meV_per_atom": 0, "magnetic_order": "antiferromagnetic"}, "notes_on_the_results": {"notes": ["Of the 4.84 that the ions add to the mean permittivity, 1.04 comes from the vibration at 74 cm⁻¹ (kinetic energy 71% Rb and 23% F), 0.83 from that at 82 cm⁻¹ (75% Rb and 18% F) and 0.65 from that at 112 cm⁻¹ (60% Rb and 34% F). The polar vibrations' mean frequency, weighted by what each adds and taken over inverse squares, is 100 cm⁻¹.", "The lowest optical vibration's kinetic energy is 78% F and 22% Rb, and the highest one's 100% F.", "The structure's symmetry forbids piezoelectricity.", "For comparison, the crystal was relaxed again and calculated wholly in PBEsol, with a U of 3.32 eV on Co. Its volume there is 0.5% smaller. Its gap on the k-mesh is then 2.03 eV. That gives a mean electronic permittivity of 2.36 and a static one of 8.31, with the lowest vibration at 15i cm⁻¹. That relaxation, and any run in PBEsol with phonons or Berry phases, count in this record's times, but not in its values.", "The remaining notes are on the crystal's structure and ground state.", "The crystal's relaxation began in space group Fm-3m with 10 atoms in the primitive cell, and didn't keep that symmetry."]}, "run_times": {"this_property": ["r²SCAN+U finite-difference Γ-point phonons with their ground state (20 atoms, 48 k-points, spin-polarised): 53 min on 16 vCPUs (AMD EPYC).", "r²SCAN+U single point with Berry-phase polarisation, 19 runs (20 atoms, 75 k-points, spin-polarised): 9 to 46 s each on 16 vCPUs, summing to 10 min.", "HSE06 single point (20 atoms, 15 k-points, spin-polarised): 3.9 min on 16 vCPUs (AMD EPYC).", "HSE06 DFPT permittivity and Born charges with their ground state (20 atoms, 15 k-points, further k-points of its own for the field's response, spin-polarised): 3.1 min on 32 vCPUs (AMD EPYC).", "PBEsol+U single point, 4 runs (20 atoms, spin-polarised): from 10 s (15 k-points, light settings) to 20 s (30 k-points) on 4 vCPUs (AMD EPYC), summing to 60 s.", "PBEsol+U single point (20 atoms, 108 k-points, spin-polarised): 12 s on 16 vCPUs (AMD EPYC).", "PBEsol+U search for the lowest filling of the orbitals, 2 runs (20 atoms, spin-polarised, light settings): 18 s (15 k-points) and 62 s (9 k-points) on 4 vCPUs (AMD EPYC).", "PBEsol+U relaxation (20 atoms, 30 k-points, spin-polarised, 6 steps): 14 s on 16 vCPUs (AMD EPYC).", "PBEsol+U single point with band energies, 2 runs (20 atoms, 108 k-points, spin-polarised): 15 s (bands at 21 k-points) and 28 s (bands at 63 k-points) on 16 vCPUs (AMD EPYC).", "PBEsol+U DFPT Γ-point phonons, permittivity and Born charges with their ground state (20 atoms, 48 k-points, 96-point k-mesh for the field's response in a reduced basis, spin-polarised): 27 min on 16 vCPUs (AMD EPYC).", "Together these used 27 vCPU-hours."]}}